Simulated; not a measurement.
{"formula": "KNaTeO3·3H2O", "space_group": "P31c", "property": "shifts of the vibrations at Γ with pressure", "method": {"name": "harmonic modes at Γ, from force constants by perturbation theory in r²SCAN, in cells with 2% less and more volume, with the shape and atoms relaxed", "program": "The DFT code, with our own scripts for the modes and their slopes", "known_error": "In our tests on 14 insulators without moments, half of 62 measured slopes, all under 10 cm⁻¹ per GPa, were met within 0.4, and nine in ten within 1.1."}, "notes": ["A Grüneisen parameter is −d ln ν/d ln V, and a slope is that times the frequency over the bulk modulus, both at zero pressure and 0 K.", "In our tests, two codes' Grüneisen parameters differed by up to 0.15 for lines above 170 cm⁻¹, and mostly by up to 0.4 for those from 90 to 150, and none under 90 was compared. For a line near 90 cm⁻¹ that pressure softens fast, they were −5.9 and −4.4.", "Polar modes are taken at their transverse frequencies.", "The values leave out spin–orbit coupling.", "The remaining notes are on the crystal's structure and ground state.", "The gap in r²SCAN is typically 20 to 30% too narrow, by our tests."], "values": {"highest_mode_slope_cm-1_per_GPa": 3.1, "highest_mode_gruneisen_parameter": 0.03, "least_gruneisen_parameter_of_modes_from_50_cm-1": -0.21, "modes": [{"frequency_cm-1": 58, "symmetry": "E", "allowed_in": "Raman and infrared", "gruneisen_parameter": 1.4, "slope_cm-1_per_GPa": 2.9, "kinetic_energy_and_motion": "Te 70%, O 24%; shifts TeO₃ groups"}, {"frequency_cm-1": 86, "symmetry": "E", "allowed_in": "Raman and infrared", "gruneisen_parameter": 3.6, "slope_cm-1_per_GPa": 10.9, "kinetic_energy_and_motion": "K 53%, O 35%"}, {"frequency_cm-1": 93, "symmetry": "A1", "allowed_in": "Raman and infrared", "gruneisen_parameter": 4.1, "slope_cm-1_per_GPa": 13.3, "kinetic_energy_and_motion": "O 90%"}, {"frequency_cm-1": 103, "symmetry": "A2", "allowed_in": "neither Raman nor infrared", "gruneisen_parameter": 1.5, "slope_cm-1_per_GPa": 5.3, "kinetic_energy_and_motion": "Te 75%, O 23%; shifts TeO₃ groups"}, {"frequency_cm-1": 105, "symmetry": "E", "allowed_in": "Raman and infrared", "gruneisen_parameter": 2.5, "slope_cm-1_per_GPa": 9.1, "kinetic_energy_and_motion": "K 55%, O 33%"}, {"frequency_cm-1": 110, "symmetry": "A1", "allowed_in": "Raman and infrared", "gruneisen_parameter": 1.4, "slope_cm-1_per_GPa": 5.6, "kinetic_energy_and_motion": "K 70%, Te 16%"}, {"frequency_cm-1": 120, "symmetry": "A2", "allowed_in": "neither Raman nor infrared", "gruneisen_parameter": 2.4, "slope_cm-1_per_GPa": 10.2, "kinetic_energy_and_motion": "O 65%, K 30%"}, {"frequency_cm-1": 124, "symmetry": "E", "allowed_in": "Raman and infrared", "gruneisen_parameter": 3.0, "slope_cm-1_per_GPa": 12.9, "kinetic_energy_and_motion": "O 62%, K 30%"}, {"frequency_cm-1": 131, "symmetry": "A2", "allowed_in": "neither Raman nor infrared", "gruneisen_parameter": 2.5, "slope_cm-1_per_GPa": 11.4, "kinetic_energy_and_motion": "K 62%, O 36%"}, {"frequency_cm-1": 134, "symmetry": "E", "allowed_in": "Raman and infrared", "gruneisen_parameter": 1.3, "slope_cm-1_per_GPa": 6.0, "kinetic_energy_and_motion": "O 52%, Na 22%"}, {"frequency_cm-1": 141, "symmetry": "E", "allowed_in": "Raman and infrared", "gruneisen_parameter": 2.0, "slope_cm-1_per_GPa": 9.8, "kinetic_energy_and_motion": "O 71%"}, {"frequency_cm-1": 158, "symmetry": "A1", "allowed_in": "Raman and infrared", "gruneisen_parameter": 1.2, "slope_cm-1_per_GPa": 6.9, "kinetic_energy_and_motion": "Na 74%"}, {"frequency_cm-1": 159, "symmetry": "E", "allowed_in": "Raman and infrared", "gruneisen_parameter": 2.2, "slope_cm-1_per_GPa": 12.0, "kinetic_energy_and_motion": "O 65%, K 28%"}, {"frequency_cm-1": 173, "symmetry": "A2", "allowed_in": "neither Raman nor infrared", "gruneisen_parameter": 0.86, "slope_cm-1_per_GPa": 5.2, "kinetic_energy_and_motion": "Na 58%, O 36%"}, {"frequency_cm-1": 174, "symmetry": "E", "allowed_in": "Raman and infrared", "gruneisen_parameter": 1.57, "slope_cm-1_per_GPa": 9.5, "kinetic_energy_and_motion": "O 57%, Na 39%; shifts H₂O groups"}, {"frequency_cm-1": 188, "symmetry": "A2", "allowed_in": "neither Raman nor infrared", "gruneisen_parameter": 1.62, "slope_cm-1_per_GPa": 10.6, "kinetic_energy_and_motion": "O 79%, Na 17%"}, {"frequency_cm-1": 189, "symmetry": "E", "allowed_in": "Raman and infrared", "gruneisen_parameter": 2.47, "slope_cm-1_per_GPa": 16.3, "kinetic_energy_and_motion": "O 56%, Na 43%"}, {"frequency_cm-1": 202, "symmetry": "A1", "allowed_in": "Raman and infrared", "gruneisen_parameter": 1.46, "slope_cm-1_per_GPa": 10.3, "kinetic_energy_and_motion": "O 91%; shifts H₂O groups"}, {"frequency_cm-1": 207, "symmetry": "E", "allowed_in": "Raman and infrared", "gruneisen_parameter": 0.85, "slope_cm-1_per_GPa": 6.2, "kinetic_energy_and_motion": "O 86%; shifts H₂O groups"}, {"frequency_cm-1": 211, "symmetry": "A1", "allowed_in": "Raman and infrared", "gruneisen_parameter": 1.44, "slope_cm-1_per_GPa": 10.6, "kinetic_energy_and_motion": "O 89%; shifts H₂O groups"}, {"frequency_cm-1": 215, "symmetry": "A2", "allowed_in": "neither Raman nor infrared", "gruneisen_parameter": 1.01, "slope_cm-1_per_GPa": 7.6, "kinetic_energy_and_motion": "O 80%; shifts H₂O groups"}, {"frequency_cm-1": 224, "symmetry": "E", "allowed_in": "Raman and infrared", "gruneisen_parameter": 1.06, "slope_cm-1_per_GPa": 8.3, "kinetic_energy_and_motion": "O 57%, Na 27%; shifts H₂O groups"}, {"frequency_cm-1": 257, "symmetry": "E", "allowed_in": "Raman and infrared", "gruneisen_parameter": 0.87, "slope_cm-1_per_GPa": 7.8, "kinetic_energy_and_motion": "O 78%, Na 17%"}, {"frequency_cm-1": 266, "symmetry": "E", "allowed_in": "Raman and infrared", "gruneisen_parameter": 1.28, "slope_cm-1_per_GPa": 11.8, "kinetic_energy_and_motion": "O 87%"}, {"frequency_cm-1": 288, "symmetry": "A2", "allowed_in": "neither Raman nor infrared", "gruneisen_parameter": 0.99, "slope_cm-1_per_GPa": 10.0, "kinetic_energy_and_motion": "O 75%; shifts H₂O groups"}, {"frequency_cm-1": 301, "symmetry": "A1", "allowed_in": "Raman and infrared", "gruneisen_parameter": 1.04, "slope_cm-1_per_GPa": 10.9, "kinetic_energy_and_motion": "O 65%, Na 17%; shifts H₂O groups"}, {"frequency_cm-1": 323, "symmetry": "E", "allowed_in": "Raman and infrared", "gruneisen_parameter": 0.8, "slope_cm-1_per_GPa": 9.0, "kinetic_energy_and_motion": "O 90%; bends TeO₃ groups"}, {"frequency_cm-1": 326, "symmetry": "E", "allowed_in": "Raman and infrared", "gruneisen_parameter": 0.93, "slope_cm-1_per_GPa": 10.5, "kinetic_energy_and_motion": "O 90%; bends TeO₃ groups"}, {"frequency_cm-1": 344, "symmetry": "A1", "allowed_in": "Raman and infrared", "gruneisen_parameter": 0.63, "slope_cm-1_per_GPa": 7.6, "kinetic_energy_and_motion": "O 92%; bends TeO₃ groups"}, {"frequency_cm-1": 379, "symmetry": "A2", "allowed_in": "neither Raman nor infrared", "gruneisen_parameter": 0.68, "slope_cm-1_per_GPa": 9.0, "kinetic_energy_and_motion": "O 89%; bends TeO₃ groups"}, {"frequency_cm-1": 607, "symmetry": "A1", "allowed_in": "Raman and infrared", "gruneisen_parameter": 0.0, "slope_cm-1_per_GPa": 0.0, "kinetic_energy_and_motion": "H 97%; turns H₂O groups"}, {"frequency_cm-1": 611, "symmetry": "A2", "allowed_in": "neither Raman nor infrared", "gruneisen_parameter": 0.03, "slope_cm-1_per_GPa": 0.6, "kinetic_energy_and_motion": "H 98%; turns H₂O groups"}, {"frequency_cm-1": 632, "symmetry": "E", "allowed_in": "Raman and infrared", "gruneisen_parameter": 0.0, "slope_cm-1_per_GPa": 0.1, "kinetic_energy_and_motion": "H 55%, O 38%; turns H₂O groups"}, {"frequency_cm-1": 649, "symmetry": "E", "allowed_in": "Raman and infrared", "gruneisen_parameter": 0.04, "slope_cm-1_per_GPa": 0.9, "kinetic_energy_and_motion": "H 58%, O 35%; turns H₂O groups"}, {"frequency_cm-1": 698, "symmetry": "E", "allowed_in": "Raman and infrared", "gruneisen_parameter": 0.09, "slope_cm-1_per_GPa": 2.2, "kinetic_energy_and_motion": "O 49%, H 46%"}, {"frequency_cm-1": 714, "symmetry": "A1", "allowed_in": "Raman and infrared", "gruneisen_parameter": 0.03, "slope_cm-1_per_GPa": 0.7, "kinetic_energy_and_motion": "H 92%; turns H₂O groups"}, {"frequency_cm-1": 716, "symmetry": "E", "allowed_in": "Raman and infrared", "gruneisen_parameter": 0.11, "slope_cm-1_per_GPa": 2.7, "kinetic_energy_and_motion": "H 48%, O 45%"}, {"frequency_cm-1": 716, "symmetry": "A2", "allowed_in": "neither Raman nor infrared", "gruneisen_parameter": 0.04, "slope_cm-1_per_GPa": 1.1, "kinetic_energy_and_motion": "H 91%; turns H₂O groups"}, {"frequency_cm-1": 758, "symmetry": "A1", "allowed_in": "Raman and infrared", "gruneisen_parameter": 0.2, "slope_cm-1_per_GPa": 5.2, "kinetic_energy_and_motion": "O 85%; stretches Te–O symmetrically"}, {"frequency_cm-1": 767, "symmetry": "A2", "allowed_in": "neither Raman nor infrared", "gruneisen_parameter": 0.22, "slope_cm-1_per_GPa": 5.8, "kinetic_energy_and_motion": "O 85%; stretches Te–O symmetrically"}, {"frequency_cm-1": 780, "symmetry": "E", "allowed_in": "Raman and infrared", "gruneisen_parameter": 0.05, "slope_cm-1_per_GPa": 1.4, "kinetic_energy_and_motion": "H 90%; turns H₂O groups"}, {"frequency_cm-1": 783, "symmetry": "E", "allowed_in": "Raman and infrared", "gruneisen_parameter": 0.06, "slope_cm-1_per_GPa": 1.6, "kinetic_energy_and_motion": "H 91%; turns H₂O groups"}, {"frequency_cm-1": 901, "symmetry": "E", "allowed_in": "Raman and infrared", "gruneisen_parameter": 0.26, "slope_cm-1_per_GPa": 8.3, "kinetic_energy_and_motion": "H 98%; turns H₂O groups"}, {"frequency_cm-1": 903, "symmetry": "E", "allowed_in": "Raman and infrared", "gruneisen_parameter": 0.25, "slope_cm-1_per_GPa": 8.0, "kinetic_energy_and_motion": "H 98%; turns H₂O groups"}, {"frequency_cm-1": 971, "symmetry": "A1", "allowed_in": "Raman and infrared", "gruneisen_parameter": 0.28, "slope_cm-1_per_GPa": 9.6, "kinetic_energy_and_motion": "H 96%; turns H₂O groups"}, {"frequency_cm-1": 983, "symmetry": "A2", "allowed_in": "neither Raman nor infrared", "gruneisen_parameter": 0.28, "slope_cm-1_per_GPa": 9.5, "kinetic_energy_and_motion": "H 95%; turns H₂O groups"}, {"frequency_cm-1": 1675, "symmetry": "E", "allowed_in": "Raman and infrared", "gruneisen_parameter": 0.0, "slope_cm-1_per_GPa": -0.2, "kinetic_energy_and_motion": "H 93%; bends H₂O groups"}, {"frequency_cm-1": 1676, "symmetry": "E", "allowed_in": "Raman and infrared", "gruneisen_parameter": 0.0, "slope_cm-1_per_GPa": -0.1, "kinetic_energy_and_motion": "H 93%; bends H₂O groups"}, {"frequency_cm-1": 1712, "symmetry": "A1", "allowed_in": "Raman and infrared", "gruneisen_parameter": 0.01, "slope_cm-1_per_GPa": 0.6, "kinetic_energy_and_motion": "H 94%; bends H₂O groups"}, {"frequency_cm-1": 1726, "symmetry": "A2", "allowed_in": "neither Raman nor infrared", "gruneisen_parameter": 0.03, "slope_cm-1_per_GPa": 1.8, "kinetic_energy_and_motion": "H 94%; bends H₂O groups"}, {"frequency_cm-1": 3244, "symmetry": "E", "allowed_in": "Raman and infrared", "gruneisen_parameter": -0.21, "slope_cm-1_per_GPa": -24.1, "kinetic_energy_and_motion": "H 94%; stretches O–H"}, {"frequency_cm-1": 3247, "symmetry": "A1", "allowed_in": "Raman and infrared", "gruneisen_parameter": -0.21, "slope_cm-1_per_GPa": -23.5, "kinetic_energy_and_motion": "H 93%; stretches O–H"}, {"frequency_cm-1": 3248, "symmetry": "E", "allowed_in": "Raman and infrared", "gruneisen_parameter": -0.21, "slope_cm-1_per_GPa": -23.7, "kinetic_energy_and_motion": "H 94%; stretches O–H"}, {"frequency_cm-1": 3258, "symmetry": "A2", "allowed_in": "neither Raman nor infrared", "gruneisen_parameter": -0.18, "slope_cm-1_per_GPa": -20.5, "kinetic_energy_and_motion": "H 92%; stretches O–H antisymmetrically"}, {"frequency_cm-1": 3374, "symmetry": "E", "allowed_in": "Raman and infrared", "gruneisen_parameter": 0.04, "slope_cm-1_per_GPa": 4.3, "kinetic_energy_and_motion": "H 94%; stretches O–H"}, {"frequency_cm-1": 3377, "symmetry": "E", "allowed_in": "Raman and infrared", "gruneisen_parameter": 0.04, "slope_cm-1_per_GPa": 4.6, "kinetic_energy_and_motion": "H 94%; stretches O–H"}, {"frequency_cm-1": 3392, "symmetry": "A1", "allowed_in": "Raman and infrared", "gruneisen_parameter": 0.03, "slope_cm-1_per_GPa": 3.0, "kinetic_energy_and_motion": "H 95%; stretches O–H"}, {"frequency_cm-1": 3420, "symmetry": "A2", "allowed_in": "neither Raman nor infrared", "gruneisen_parameter": 0.03, "slope_cm-1_per_GPa": 3.1, "kinetic_energy_and_motion": "H 95%; stretches O–H symmetrically"}], "bulk_modulus_GPa": 29, "percent_change_of_axes_for_1_percent_of_volume": {"a": 0.31, "c": 0.37}}, "structure": {"cell": {"a": 6.518, "c": 8.863}, "sites": [["K", "2b", "1/3", "2/3", 0], ["Na", "2b", "1/3", "2/3", 0.4283], ["H", "6c", 0.0232, 0.4319, 0.707], ["H", "6c", 0.0565, 0.6829, 0.6971], ["Te", "2a", 0, 0, 0.4694], ["O", "6c", 0.0049, 0.5491, 0.2648], ["O", "6c", 0.0937, 0.2888, 0.5657]], "relaxed_in": "r²SCAN", "starting_structure": "a measured one from the Crystallography Open Database"}, "ground_state": {"method": "r²SCAN", "program": "dft", "energy_above_hull_meV_per_atom": 0, "magnetic_order": "none"}, "notes_on_the_results": {"notes": ["A separate calculation of its harmonic spectrum, by frozen waves, found no imaginary mode at its own wavevectors."]}, "run_times": {"this_property": ["r²SCAN relaxation in a fixed cell, 5 runs (30 atoms, 150 k-points): from 16 s (2 steps) to 29 s (5 steps) on 16 vCPUs (AMD EPYC), summing to 1.9 min.", "r²SCAN DFPT Γ-point phonons with their ground state, 3 runs (30 atoms, 24 k-points): 62 to 74 s each on 16 vCPUs (Intel Xeon), summing to 3.3 min.", "Together these used 83 vCPU-minutes."]}}